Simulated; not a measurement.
{"formula": "Fr2YbCl4", "space_group": "I4/mmm", "property": "electric field gradients and quadrupole couplings", "method": {"name": "r²SCAN+rVV10", "program": "dft", "known_error": "In our tests on 74 crystals, 83 quadrupole couplings of various elements lay typically 10% from the measured ones, and within 25% four times in five, though small ones can be far off."}, "notes": ["The gradients are for atoms at rest. Vzz is the tensor's principal value of largest size. A coupling is the size of eQVzz/h, for the isotope's tabulated quadrupole moment Q (Stone, IAEA, INDC(NDS)-0833, 2021). A site's number counts its element's sites in the structure's order.", "Spin–orbit coupling is left out, which can move the gradients at and beside Yb. In our tests it moved some heavy elements' by next to nothing, and Bi's in Bi₂Se₃ by over half.", "We haven't compared a gradient at Fr with measurement, so the known error doesn't cover it.", "The remaining notes are on the crystal's structure and ground state.", "Nearly all the compounds of Fr from which the hull is built are copies of like elements' compounds, so a missing competing phase is likelier than usual.", "r²SCAN binds trivalent Yb too weakly, by about 0.6 eV for each Yb atom beyond its usual error, and divalent YbCl₂ by 0.4, in our tests against measurement.", "r²SCAN puts ytterbium's filled 4f states too high, so the real gap may be much wider than r²SCAN's.", "With spin–orbit coupling a gap in r²SCAN+rVV10 is usually too narrow, so it needn't be nearer the real one than the gap without."], "structure": {"cell": {"a": 5.35, "c": 17.465}, "sites": [["Fr", "4e", 0, 0, 0.3559], ["Yb", "2a", 0, 0, 0], ["Cl", "4c", 0, 0.5, 0], ["Cl", "4e", 0, 0, 0.1557]], "relaxed_in": "r²SCAN+rVV10", "starting_structure": "a guess, made by putting other elements into another crystal's structure, with its cell estimated from like compounds, by learned potentials and a fit to DFT's volumes"}, "values": {"sites": {"Fr": {"Vzz_1e21_V_per_m2": -3.81, "asymmetry": 0.0}, "Yb": {"Vzz_1e21_V_per_m2": null}, "Cl1": {"Vzz_1e21_V_per_m2": 3.12, "asymmetry": 0.24, "Vzz_axis": "at right angles to c (towards a neighbouring Yb)", "isotope": "35Cl", "quadrupole_coupling_size_MHz": 6.17, "highest_NQR_line_MHz": 3.11}, "Cl2": {"Vzz_1e21_V_per_m2": 1.5, "asymmetry": 0.0, "Vzz_axis": "along c (towards a neighbouring Yb)", "isotope": "35Cl", "quadrupole_coupling_size_MHz": 2.96, "highest_NQR_line_MHz": 1.48}}}, "ground_state": {"method": "r²SCAN+rVV10", "program": "dft", "energy_above_hull_meV_per_atom": 7, "magnetic_order": "none"}, "notes_on_the_results": {"notes": ["In 10²¹ V/m², Vzz comes out as −3.29 (asymmetry 0.00) at Yb. That isn't given as a value, since the f shell may be partly filled, and this calculation can't be relied on for which of its orbitals are filled.", "By Löwdin's projections, Cl1's p orbital along the axis of Vzz holds 1.81 electrons, and the two across it 1.87 each on average; Cl2's p orbital along the axis of Vzz holds 1.87 electrons, and the two across it 1.90 each on average. These counts move charge from anions to cations, so they compare only between sites with like neighbours, and to about 0.03 electron. In our tests an imbalance of under 0.2 electron followed the gradient poorly.", "The remaining notes are on the crystal's structure and ground state.", "Spin–orbit coupling takes the ground state's density of states at the Fermi level from 0.00 to 0.99 per eV per atom."]}, "run_times": {"this_property": ["r²SCAN+rVV10 single point with electric field gradients (7 atoms, 147 k-points): 66 s on 4 vCPUs (Intel Xeon).", "r²SCAN+rVV10 single point (7 atoms, 147 k-points): 40 s on 4 vCPUs (Intel Xeon).", "Together these used 7.1 vCPU-minutes."]}}